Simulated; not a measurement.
{"formula": "Tl2PaU2S6", "space_group": "C2/m", "property": "magnetic ground state among collinear orders", "method": {"name": "r²SCAN+rVV10", "program": "dft", "known_error": "On compounds of Ce, Yb and the actinides in our tests, it told rightly whether a magnet has a net moment or is an antiferromagnet in 29 of 41, and gave moments to 30 of 43 that have no magnetic order. Its competing phases and elements may have used any of our builds. Put on one zero, their energies agreed within 0.13 meV per atom in nine of ten, but about one magnetic run in fifty ended in another state."}, "notes": ["The moments are spins alone, and a site's is that within a sphere whose radius is about 0.4 of its atom's shortest bond.", "The values with spin–orbit coupling rest on a further run, with no atom moved and the spins started along c. All the others leave it out. A small change in an actinide's spin doesn't show that the coupling matters little.", "Few compounds of Pa have been made, so a missing competing phase is likelier than usual.", "A partly filled 5f shell has several states in r²SCAN, and a calculation can end in one that is up to 0.1 eV per atom above the lowest, with another gap and another ranking of the magnetic orders.", "The moments on protactinium and uranium are the spins alone, without the orbital moment, which opposes the spin and is usually as large or larger. The real moments on protactinium and uranium, and their order, may be quite different, or they may vanish.", "r²SCAN puts the filled 5f levels of protactinium and uranium too high and the empty ones too low, so the real gap may be much wider than r²SCAN's.", "The ground state's two gaps alone don't show whether spin–orbit coupling has inverted the bands.", "With spin–orbit coupling a gap in r²SCAN+rVV10 is usually too narrow, unless the bands are inverted, so it needn't be nearer the real one than the gap without."], "caution": "Some of these results are doubtful; see the notes after them.", "values": {"magnetic_order": "antiferromagnetic", "kind_of_order_is_decided_in_this_method": false, "net_moment_μB_per_formula_unit": 0.0, "site_moments_μB": {"Pa": [1.0, -1.0], "U": [2.45, -2.45]}, "with_spin_orbit": {"sizes_of_spin_moments_μB": {"Pa": 0.89, "U": 2.31}}, "without_it_on_the_same_k_points": {"sizes_of_spin_moments_μB": {"Pa": 1.0, "U": 2.45}}}, "structure": {"cell": {"a": 7.015, "b": 12.123, "c": 7.853, "beta": 107.41}, "sites": [["Tl", "4g", 0, 0.1684, 0], ["Pa", "2c", 0, 0, 0.5], ["U", "4h", 0, 0.3343, 0.5], ["S", "4i", 0.2565, 0, 0.2966], ["S", "8j", 0.2299, 0.1644, 0.7006]], "relaxed_in": "r²SCAN+rVV10", "starting_structure": "a calculated one from the Alexandria database"}, "ground_state": {"method": "r²SCAN+rVV10", "program": "dft", "energy_above_hull_meV_per_atom": 73}, "notes_on_the_results": {"notes": ["By their coarse meshes of k-points, the list's energies can be several meV off.", "The magnetic order is undecided, since the lowest states are too close to rank with confidence. One of them has a net moment of 7.0 μB per formula unit, and the values are for another. Spins are parallel out to 7.01 Å, and opposed in all of the Pa–U pairs at 7.84 Å and in all of the Pa–Pa pairs at 7.85 Å. The spins form alternating (001) layers, 7.5 Å apart.", "This is the lowest state found from 14 collinear starts. The list's distances and energies, per Pa or U atom, are from rougher runs with fewer k-points, on the structure relaxed from parallel spins. With the full k-points, and relaxed only where that promised a gain, this state lies 0.9 meV per Pa or U atom below parallel spins. Relaxing this order promised next to no gain, so its structure is the one to which the parallel start relaxed. In the rougher runs, an opposed order at −0.9 meV per Pa or U atom has a gap in r²SCAN+rVV10 that is 0.05 eV wider than parallel spins'. The list leaves out further states, from +28 up."]}}